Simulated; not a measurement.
{"formula": "BaAg5In2", "space_group": "Immm", "property": "electric field gradients and quadrupole couplings", "method": {"name": "r²SCAN", "program": "dft", "known_error": "In our tests on 74 crystals, 83 quadrupole couplings of various elements lay typically 10% from the measured ones, and within 25% four times in five, though small ones can be far off."}, "notes": ["The gradients are for atoms at rest. Vzz is the tensor's principal value of largest size. A coupling is the size of eQVzz/h, for the isotope's tabulated quadrupole moment Q (Stone, IAEA, INDC(NDS)-0833, 2021). A site's number counts its element's sites in the structure's order.", "Spin–orbit coupling is left out, which can move the gradients at and beside In. In our tests it moved some heavy elements' by next to nothing, and Bi's in Bi₂Se₃ by over half."], "caution": "Some of these results are doubtful; see the notes after them.", "structure": {"cell": {"a": 4.434, "b": 7.584, "c": 11.34}, "sites": [["Ba", "2a", 0, 0, 0], ["Ag", "2d", 0.5, 0, 0.5], ["Ag", "8l", 0, 0.1825, 0.372], ["In", "4j", 0.5, 0, 0.2525]], "relaxed_in": "r²SCAN", "starting_structure": "a calculated one from the Alexandria database"}, "values": {"sites": {"Ba": {"Vzz_1e21_V_per_m2": -5.52, "asymmetry": 0.31, "isotope": "137Ba", "quadrupole_coupling_size_MHz": 31.5, "highest_NQR_line_MHz": 16.0}, "Ag1": {"Vzz_1e21_V_per_m2": 6.67, "asymmetry": 0.71}, "Ag2": {"Vzz_1e21_V_per_m2": -4.69, "asymmetry": 0.2}, "In": {"Vzz_1e21_V_per_m2": -12.0, "asymmetry": 0.47, "Vzz_axis": "along c (towards a neighbouring Ag)", "isotope": "115In", "quadrupole_coupling_size_MHz": 224, "highest_NQR_line_MHz": 36.6}}}, "ground_state": {"method": "r²SCAN", "program": "dft", "energy_above_hull_meV_per_atom": 89, "magnetic_order": "none"}, "notes_on_the_results": {"notes": ["By Löwdin's projections, In's p orbital along the axis of Vzz holds 0.97 electrons, and the two across it 0.75 each on average. These counts move charge from anions to cations, so they compare only between sites with like neighbours, and to about 0.03 electron. In our tests such counts followed large changes of a gradient, but not always those of about 10%.", "At Ba, Ag1 and Ag2, a coarser mesh of k-points may change the gradient by up to a quarter, or by 0.04 × 10²¹ V/m² where it is small."]}, "run_times": {"this_property": ["r²SCAN single point with electric field gradients, 2 runs (8 atoms): 19 s (2,160 k-points) and 34 s (1,080 k-points) on 16 vCPUs.", "r²SCAN single point (8 atoms, 540 k-points): 47 s on 4 vCPUs (Intel Xeon).", "Together these used 17 vCPU-minutes."]}}